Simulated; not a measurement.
{"formula": "SrCuBi", "space_group": "P6_3/mmc", "property": "plasma frequency and Fermi velocity", "method": {"name": "r²SCAN+rVV10", "program": "The DFT code and BoltzTraP2 26.3.1", "known_error": "In our tests on 28 metals, its plasma frequencies missed the measured ones by 13% in the median and were mostly too high, most of all in the magnets Fe and FeSn, at 1.7 and 2.6 times the measured."}, "caution": "Some of these results are doubtful; see the notes after them.", "structure": {"cell": {"a": 4.61, "c": 8.85}, "sites": [["Sr", "2a", 0, 0, 0], ["Cu", "2c", "1/3", "2/3", 0.25], ["Bi", "2d", "1/3", "2/3", 0.75]], "relaxed_in": "r²SCAN+rVV10", "starting_structure": "a calculated one from the Materials Project"}, "values": {"plasma_frequency_eV": null, "rms_fermi_velocity_1e5_m_per_s": null, "resistivity_times_mean_free_path_1e-16_ohm_m2": null}, "ground_state": {"method": "r²SCAN+rVV10", "program": "dft", "energy_above_hull_meV_per_atom": 40, "magnetic_order": "none"}, "notes_on_the_results": {"notes": ["BoltzTraP2 interpolated the bands from 4800 irreducible k-points. The sums over the Fermi surface are at 300 K, without spin–orbit coupling. The plasma frequency is Drude's, unscreened. All electrons are taken to have one mean free path λ, which isn't calculated. Correlations that make electrons heavier are left out. The figures below failed a check, so they are only a guide, and aren't given as values.", "The plasma frequency is 0.26 eV in the ab plane and 0.11 along c, with a root mean square of 0.23. The root-mean-square velocity is 2.92 × 10⁵ m/s.", "The resistivity times λ is 2800 × 10⁻¹⁶ Ω m² in the ab plane and 7900 along c, with a harmonic mean of 3600. A product of over 999 isn't given as a value, since it is only rough, and the k-mesh's noise can make it far too low.", "With under 0.02 states per eV and atom at the Fermi level the sums are unsure, since the k-meshes may miss or misjudge such small pockets of carriers. The valence and conduction bands overlap by next to nothing, if at all, so the number of carriers depends strongly on the temperature.", "A plasma frequency under 0.2 eV may be mostly the k-mesh's noise.", "The remaining notes are on the crystal's structure and ground state.", "The ground state's bands, in r²SCAN+rVV10, touch or overlap only slightly, and that functional can close a real gap.", "Spin–orbit coupling takes the ground state's density of states at the Fermi level from 0.01 to 0.10 per eV per atom."]}, "run_times": {"this_property": ["r²SCAN+rVV10 single point with band energies, 2 runs (6 atoms, 405 k-points): 11 s (bands at 56 k-points) and 17 s (bands at 120 k-points) on 4 vCPUs (AMD EPYC).", "r²SCAN+rVV10 single point with band energies, 11 runs (6 atoms, 405 k-points): from 6 s (bands at 320 k-points) to 23 s (bands at 1,600 k-points) on 16 vCPUs (AMD EPYC), summing to 2.5 min.", "BoltzTraP2, band interpolation and Boltzmann transport, 5 runs (6 atoms, 4 bands): from 4 s (56 irreducible k-points) to 25 s (1,694 irreducible k-points) on 4 vCPUs (AMD EPYC), summing to 44 s.", "BoltzTraP2, band interpolation and Boltzmann transport (6 atoms, 4 bands, 4,800 irreducible k-points): 4.4 min on 32 vCPUs (AMD EPYC).", "Together these used 3.1 vCPU-hours."]}}